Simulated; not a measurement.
{"formula": "LaAlTe2", "space_group": "Pm", "property": "lattice thermal conductivity", "of": {"temperature_K": 300}, "method": {"name": "the phonons' Boltzmann equation with three-phonon, four-phonon and isotope scattering, and wave-like tunnelling between branches, on forces from r²SCAN+rVV10", "program": "The DFT code, phono3py 4.13 and FourPhonon 1.3, with our own scripts for the force constants", "known_error": "In our test of r²SCAN near 300 K on 44 crystals that are bonded in three dimensions, it lay typically 13% above single crystals' measured values and 50% above polycrystals', and one in ten was off by a factor of 2."}, "notes": ["The crystal is taken as perfectly ordered, and any mixing of its elements on one kind of site, as in a solid solution, would usually lower the conductivity, and greatly if their masses differ widely.", "The conductivity is a mean over directions, for the perfect lattice as it is at 0 K, whether or not that survives to this temperature.", "The force constants were fitted to the forces in 250 randomly displaced supercells, with Born charges found by perturbation theory with r²SCAN.", "The strongest bonds set the cubic forces' share, which says little of a loosely held atom.", "The carriers' medians are weighted by the heat that each mode carries, and that of the free path needn't be the product of the other two. These medians follow whichever modes still carry the heat, so more scattering can raise them.", "Branches are counted from the lowest at each wavevector.", "The phonons' mesh has 3,757 wavevectors, and a listed mode's share of the heat is that of all its equivalent wavevectors together. The modes nearest Γ also stand for the longer waves that the mesh misses, so their shares, and those of the lowest frequencies, depend on the mesh.", "Tunnelling between branches is in the conductivity, and is left out of the shares of the heat and of the medians.", "The grains' walls are taken to scatter every phonon. The values by axis within one grain include tunnelling.", "An element's sites are numbered in the order in which the structure lists them.", "Wavevectors q are in the reciprocal axes of the conventional cell.", "The values leave out spin–orbit coupling.", "The remaining notes are on the crystal's structure and ground state.", "Without spin–orbit coupling, a narrow gap in r²SCAN+rVV10 of a compound of Sb, Te, Hg or Tl can be too wide as well as too narrow."], "values": {"conductivity_W_per_m_K": 4.9, "conductivity_by_axis_W_per_m_K": {"a": 5.0, "b": 5.4, "c": 4.7}, "principal_conductivities_W_per_m_K": [4.2, 5.2, 5.4], "isotopically_pure_conductivity_W_per_m_K": 5.1, "conductivity_in_100_nm_grains_W_per_m_K": 3.5, "conductivity_by_axis_within_one_100_nm_grain_W_per_m_K": {"a": 3.7, "b": 3.9, "c": 3.1}, "frequency_below_which_heat_is_carried_in_100_nm_grains_cm-1": {"50%": 63, "90%": 118}, "percent_of_heat_by_the_lowest_three_branches_in_100_nm_grains": 67, "lattice_thermal_diffusivity_mm2_per_s": 3.6, "isochoric_heat_capacity_MJ_per_m3_K": 1.36, "heat_carriers": {"median_free_path_nm": 32, "median_speed_km_per_s": 2.0, "median_lifetime_ps": 15, "percent_of_heat_capacity_that_carries_half_the_heat": 3.2}, "frequency_below_which_heat_is_carried_cm-1": {"50%": 55, "90%": 109}, "percent_of_heat_by_frequency_cm-1": {"0 to 20": 11, "20 to 40": 20, "40 to 60": 26, "60 to 80": 17, "80 to 100": 11, "100 to 120": 8, "120 to 140": 3, "over 140": 4}, "percent_of_heat_by_branch": {"1": 28, "2": 22, "3": 24, "4": 4, "5": 7, "6": 5, "7 to 12": 9}, "modes_that_carry_the_most_heat": [{"branch": 3, "at": "q = (0, 1/17, 0)", "equivalent_wavevectors": 2, "frequency_cm-1": 17, "speed_km_per_s": 3.8, "lifetime_ps": 130, "percent_of_heat": 1.4}, {"branch": 3, "at": "q = (0, 1/17, 1/13)", "equivalent_wavevectors": 4, "frequency_cm-1": 25, "speed_km_per_s": 4.0, "lifetime_ps": 66, "percent_of_heat": 1.3}, {"branch": 2, "at": "q = (0, 0, 1/13)", "equivalent_wavevectors": 2, "frequency_cm-1": 11, "speed_km_per_s": 2.4, "lifetime_ps": 300, "percent_of_heat": 1.1}, {"branch": 1, "at": "q = (0, 1/17, 0)", "equivalent_wavevectors": 2, "frequency_cm-1": 11, "speed_km_per_s": 2.4, "lifetime_ps": 260, "percent_of_heat": 1.1}, {"branch": 3, "at": "q = (1/17, 0, 0)", "equivalent_wavevectors": 2, "frequency_cm-1": 17, "speed_km_per_s": 3.7, "lifetime_ps": 92, "percent_of_heat": 0.9}, {"branch": 3, "at": "q = (1/17, 1/17, −1/13)", "equivalent_wavevectors": 4, "frequency_cm-1": 29, "speed_km_per_s": 4.2, "lifetime_ps": 33, "percent_of_heat": 0.7}, {"branch": 3, "at": "q = (1/17, 0, −1/13)", "equivalent_wavevectors": 2, "frequency_cm-1": 21, "speed_km_per_s": 4.1, "lifetime_ps": 55, "percent_of_heat": 0.7}, {"branch": 3, "at": "q = (0, 0, 1/13)", "equivalent_wavevectors": 2, "frequency_cm-1": 18, "speed_km_per_s": 4.2, "lifetime_ps": 55, "percent_of_heat": 0.7}], "heat_capacity_weighted_anharmonic_linewidth_percent_of_frequency": 1.2, "cubic_forces_at_classical_thermal_displacements_percent_of_harmonic": 19, "four_phonon_percent_of_heat_carrying_phonons_scattering": 8, "tunnelling_percent_of_conductivity": 1}, "structure": {"cell": {"a": 4.488, "b": 4.405, "c": 6.33, "beta": 110.51}, "sites": [["La", "1a", 0, 0, 0], ["Al", "1b", 0.3173, 0.5, 0.399], ["Te", "1a", 0.7184, 0, 0.4174], ["Te", "1b", 0.4232, 0.5, 0.8425]], "relaxed_in": "r²SCAN+rVV10", "starting_structure": "a calculated one from the Alexandria database"}, "ground_state": {"method": "r²SCAN+rVV10", "program": "dft", "energy_above_hull_meV_per_atom": 54, "magnetic_order": "none"}, "notes_on_the_results": {"notes": ["The direction of the lowest principal value lies 24° from the normal to a and b.", "The conductivity would be 10% higher without four-phonon scattering, and 3% lower in the relaxation-time approximation.", "Our own correction for the longest sound waves, which phono3py's mesh samples poorly, gives 6% of the conductivity.", "By the fitted force constants, the lowest optical mode at Γ is 79 cm⁻¹, moving the atoms mostly along b, with 78% of its kinetic energy on Te (60% on Te1 and 17% on Te2) and 19% on La; and the lowest mode of the waves that double the cell, at q = (0, 0, 1/2), is 51 cm⁻¹, moving the atoms mostly along b, with 48% of its kinetic energy on Te (33% on Te2 and 16% on Te1) and 47% on La. A mode can be low because its atoms are heavy, so these shares needn't show which atom is held most loosely.", "A separate calculation of its harmonic spectrum, by frozen waves, found no imaginary mode at its own wavevectors."]}, "run_times": {"this_property": ["Drawing of randomly displaced supercells: 2 s on 4 vCPUs (Intel Xeon).", "r²SCAN+rVV10 single point, 142 runs: from 6 s (28 atoms, 12 k-points) to 23 s (32 atoms, 3×3×3 k-mesh) on 16 vCPUs (AMD EPYC), summing to 24 min.", "r²SCAN+rVV10 single point, 112 runs: from 12 s (16 atoms, 12 k-points) to 26 s (20 atoms, 16 k-points) on 4 vCPUs (AMD EPYC), summing to 34 min.", "r²SCAN DFPT permittivity and Born charges with their ground state (4 atoms, 350 k-points, further k-points of its own for the field's response): 36 s on 16 vCPUs (AMD EPYC).", "phono3py and FourPhonon, phonon Boltzmann transport with three-phonon scattering and randomly sampled four-phonon processes, after a fit of force constants to given forces (4 atoms, 3,757 three-phonon q-points): 6.2 min on 16 vCPUs (AMD EPYC).", "Together these used 10 vCPU-hours."]}}